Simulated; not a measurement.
{"formula": "Cs2KSc3F12", "space_group": "R-3m", "property": "refractive index and optical absorption", "method": {"name": "r²SCAN by independent particles, moved to HSE06's gap, without excitons, local fields, phonons or spin–orbit coupling", "program": "dft", "known_error": "In our tests on 54 crystals with direct gaps over 1.2 eV, it missed the refractive index measured below the gap by 3% on average, while Abbe numbers were about a quarter too high, and absorption near the edge was often only half the measured."}, "notes": ["The onsets rest on HSE06's gap, which is too narrow in such halides, and leave out excitons, which lower a real edge and so take back part of that error. In our tests on five, that gap lay from 1.5 eV under the measured edge of absorption to 0.3 above it.", "Coordinates of k are in the reciprocal axes of the conventional cell.", "The remaining notes are on the crystal's structure and ground state.", "The gap of a halide in r²SCAN is typically 25 to 35% too narrow, by our tests."], "values": {"refractive_index_at_long_wavelengths": 1.45, "electronic_permittivity": 2.09, "refractive_index_at_589_nm": 1.45, "refractive_index_at_589_nm_by_polarisation": {"across c": 1.44, "along c": 1.48}, "birefringence_at_long_wavelengths": 0.043, "birefringence_at_589_nm": 0.045, "abbe_number": 85, "onset_of_direct_absorption_at_1_per_μm_eV": 8.98, "onset_above_band_gap_eV": 0.14, "onset_of_direct_absorption_at_10_per_μm_eV": 9.27, "direct_absorption_at_589_nm_per_μm": 0, "efficiency_of_an_ideal_solar_cell_0.5_μm_thick_by_direct_absorption_percent": 0.0}, "structure": {"cell": {"a": 7.818, "c": 18.82}, "sites": [["Cs", "6c", 0, 0, 0.3803], ["K", "3a", 0, 0, 0], ["Sc", "9d", 0.5, 0, 0.5], ["F", "18h", 0.125, 0.875, 0.1578], ["F", "18h", 0.1549, 0.8451, 0.7294]], "relaxed_in": "r²SCAN", "starting_structure": "a calculated one from the Alexandria database"}, "ground_state": {"method": "r²SCAN", "program": "dft", "energy_above_hull_meV_per_atom": 17, "magnetic_order": "none"}, "notes_on_the_results": {"notes": ["Every transition is moved up by 1.80 eV, which makes the least direct gap 8.86 eV, as in HSE06. That is also its band gap, to within 0.02 eV.", "The transition across r²SCAN's least direct gap, at the zone-boundary point k = (0, 0, 1.5), is weak: its Kane energy 2|p|²/m is 0.04 eV, as a mean over polarisations (0.05 across c and 0.00 along c). Several states lie at each end, and the Kane energy is summed over those at one end. The first transition at that point whose mean Kane energy is 1 eV or more lies 0.36 eV higher.", "Some polarisation reaches 1 per μm at 8.97 eV, and at 9.19 eV all of them do, a spread of 0.22 eV. By axis, it is first reached at 8.97 eV across c and 9.19 eV along c.", "Up to 16 eV, the mean ε₂, smoothed by 0.1 eV, has peaks of 1.7 at 9.6 eV, 1.6 at 10.2 eV and 2.7 at 12.4 eV."]}, "run_times": {"this_property": ["HSE06 single point with band energies (18 atoms, 16 k-points, bands at 2 k-points): 9 s on 16 vCPUs (AMD EPYC).", "r²SCAN single point with independent-particle optics (18 atoms, 4×4×4 k-mesh, 163 bands, k·p interpolation between the k-points): 89 s on 4 vCPUs (Intel Xeon).", "r²SCAN single point with independent-particle optics (18 atoms, 4×4×4 k-mesh, 1 k-point for the optics, 63 empty bands): 25 s on 4 vCPUs (Intel Xeon).", "Together these used 10 vCPU-minutes."]}}